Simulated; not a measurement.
{"material": "amorphous Si₀.₉La₀.₁O₁.₁₉N₀.₅₁ on GaN", "family": "amorphous insulators on GaN and silicon carbide", "design": {"channel": "GaN", "host": "Si", "guest": "La", "share": 0.1, "nitrogen": 0.3}, "what": "one periodic stack of amorphous Si₀.₉La₀.₁O₁.₁₉N₀.₅₁ and GaN(0001), with two interfaces", "formula": "Ga120La5H18N147O62Si43", "method": "Quenched from the melt with the learned potential PET-MAD, and partly relaxed in r²SCAN with the channel's inner planes held. The barriers use this stack's line-up, HSE06 edges for the channel, and dielectric-dependent PBE0 edges for the vibrating glass. The channel is two mirrored halves, whose backs are capped with hydrogen and face each other across a gap.", "check_against_measurements": {"summary": "Barriers for holes were compared with 18 photoemission values from three groups, mostly of simple oxides on GaN. A change of insulator within one group's values was 0.63 eV off, against 1.03 eV for predicting no change, but among the metal oxides alone it was hardly better than predicting no change. Barriers for electrons failed the same check (1.6 eV off, no better than no change), and oxynitrides, the interface's own dipole and the other properties are unchecked.", "properties": {"barrier for holes": {"bar": "missed, with an error in a change of 0.63 eV, where 0.5 was allowed and predicting no change gives 1.03", "least_change_taken_as_resolved": "0.65 eV"}}, "failed": {"barrier for electrons": "an error in a change of 1.63 eV, against a bar of 0.50 and 1.60 for predicting no change"}}, "known_limit": "Against 12 measured cases on GaN and SiC, ten of this method's conduction edges were within about 0.8 eV, as often high as low. MgO's was about 3 eV too low, and that of an oxide of Al and Ti 1.5 eV too high. So a change in the barrier for electrons between insulators was no better than predicting none.", "caveats": ["By our own rule, a cell is partly crystallised if its cations' strongest Bragg peak is over half a perfect crystal's. Glassy ones have 0.15 to 0.4 of it, and some lie between.", "The hybrid's gaps of these glasses can miss those of real films by about 2 eV either way. Silica's is 9.9 eV against a measured 8.9 (Afanas'ev and Stesmans, 2000), and MgO's barriers on GaN are 2.3 eV for holes and 0.1 for electrons, against a measured 1.2 and 2.8 (Supardan and colleagues, 2019)."], "against_photoemission": "This very pair wasn't compared. In the check's SiO₂ on GaN, the barrier for holes is within 0.1 eV of the median of 2 series of measurements (whose values span 1.2 eV). Nitrogen moves the valence edge, and this design may miss by another amount.", "quench_ps": 13.8, "partly_crystallised": false, "strongest_bragg_peak_of_the_cations": 0.255, "barriers_ev": {"electrons": 3.197, "holes": 0.18}, "r2scan_gap_at_one_k_point_ev": 0.073, "largest_force_left_ev_angstrom": 0.054, "structure_from_learned_potential": {"lattice_angstrom": [[9.567, 5.524, 0.0], [-9.567, 5.524, 0.0], [0.0, 0.0, 47.759]], "sites_fractional": [["Ga", 0.0079, 0.4992, 0.591], ["Ga", 0.1696, 0.8379, 0.5866], ["Ga", 0.0045, 0.9983, 0.5821], ["Ga", 0.1692, 0.3321, 0.5871], ["Ga", 0.3279, 0.6729, 0.5897], ["Ga", 0.351, 0.1656, 0.5847], ["Ga", 0.4954, 0.5006, 0.5848], ["Ga", 0.6641, 0.8315, 0.58], ["Ga", 0.5033, 1.0, 0.5844], ["Ga", 0.6699, 0.3438, 0.5853], ["Ga", 0.8286, 0.6643, 0.5878], ["Ga", 0.8376, 0.1719, 0.5882], ["N", 0.1621, 0.6675, 0.5745], ["N", 0.3368, 0.9949, 0.571], ["N", 0.1753, 0.1668, 0.5767], ["N", 0.3274, 0.5033, 0.5757], ["N", 0.497, 0.8283, 0.5724], ["N", 0.5032, 0.3381, 0.5716], ["N", 0.6645, 0.6661, 0.5721], ["N", 0.8356, 0.0019, 0.5762], ["N", 0.6719, 0.173, 0.575], ["N", 0.8436, 0.5043, 0.575], ["N", 0.9957, 0.8291, 0.5741], ["N", 0.0041, 0.3315, 0.5745], ["Ga", 0.1655, 0.6661, 0.5335], ["Ga", 0.3332, 0.9985, 0.5313], ["Ga", 0.1693, 0.1685, 0.5323], ["Ga", 0.3326, 0.5016, 0.5332], ["Ga", 0.4971, 0.8317, 0.5316], ["Ga", 0.501, 0.334, 0.5315], ["Ga", 0.6668, 0.6651, 0.5314], ["Ga", 0.8337, 0.0017, 0.5317], ["Ga", 0.6673, 0.168, 0.5328], ["Ga", 0.8362, 0.501, 0.5334], ["Ga", 0.9994, 0.8306, 0.5323], ["Ga", 0.0007, 0.3346, 0.5331], ["N", 0.0, 0.5, 0.5197], ["N", 0.1667, 0.8333, 0.5197], ["N", 0.0, 0.0, 0.5197], ["N", 0.1667, 0.3333, 0.5197], ["N", 0.3333, 0.6667, 0.5197], ["N", 0.3333, 0.1667, 0.5197], ["N", 0.5, 0.5, 0.5197], ["N", 0.6667, 0.8333, 0.5197], ["N", 0.5, 0.0, 0.5197], ["N", 0.6667, 0.3333, 0.5197], ["N", 0.8333, 0.6667, 0.5197], ["N", 0.8333, 0.1667, 0.5197], ["Ga", 0.0, 0.5, 0.4787], ["Ga", 0.1667, 0.8333, 0.4787], ["Ga", 0.0, 0.0, 0.4787], ["Ga", 0.1667, 0.3333, 0.4787], ["Ga", 0.3333, 0.6667, 0.4787], ["Ga", 0.3333, 0.1667, 0.4787], ["Ga", 0.5, 0.5, 0.4787], ["Ga", 0.6667, 0.8333, 0.4787], ["Ga", 0.5, 0.0, 0.4787], ["Ga", 0.6667, 0.3333, 0.4787], ["Ga", 0.8333, 0.6667, 0.4787], ["Ga", 0.8333, 0.1667, 0.4787], ["N", 0.1667, 0.6667, 0.4653], ["N", 0.3333, 1.0, 0.4653], ["N", 0.1667, 0.1667, 0.4653], ["N", 0.3333, 0.5, 0.4653], ["N", 0.5, 0.8333, 0.4653], ["N", 0.5, 0.3333, 0.4653], ["N", 0.6667, 0.6667, 0.4653], ["N", 0.8333, 1.0, 0.4653], ["N", 0.6667, 0.1667, 0.4653], ["N", 0.8333, 0.5, 0.4653], ["N", 0.0, 0.8333, 0.4653], ["N", 1.0, 0.3333, 0.4653], ["Ga", 0.1667, 0.6667, 0.4243], ["Ga", 0.3333, 1.0, 0.4243], ["Ga", 0.1667, 0.1667, 0.4243], ["Ga", 0.3333, 0.5, 0.4243], ["Ga", 0.5, 0.8333, 0.4243], ["Ga", 0.5, 0.3333, 0.4243], ["Ga", 0.6667, 0.6667, 0.4243], ["Ga", 0.8333, 1.0, 0.4243], ["Ga", 0.6667, 0.1667, 0.4243], ["Ga", 0.8333, 0.5, 0.4243], ["Ga", 0.0, 0.8333, 0.4243], ["Ga", 1.0, 0.3333, 0.4243], ["N", 0.0, 0.5, 0.4109], ["N", 0.1667, 0.8333, 0.4109], ["N", 0.0, 0.0, 0.4109], ["N", 0.1667, 0.3333, 0.4109], ["N", 0.3333, 0.6667, 0.4109], ["N", 0.3333, 0.1667, 0.4109], ["N", 0.5, 0.5, 0.4109], ["N", 0.6667, 0.8333, 0.4109], ["N", 0.5, 0.0, 0.4109], ["N", 0.6667, 0.3333, 0.4109], ["N", 0.8333, 0.6667, 0.4109], ["N", 0.8333, 0.1667, 0.4109], ["Ga", 0.0, 0.5, 0.37], ["Ga", 0.1667, 0.8333, 0.37], ["Ga", 0.0, 0.0, 0.37], ["Ga", 0.1667, 0.3333, 0.37], ["Ga", 0.3333, 0.6667, 0.37], ["Ga", 0.3333, 0.1667, 0.37], ["Ga", 0.5, 0.5, 0.37], ["Ga", 0.6667, 0.8333, 0.37], ["Ga", 0.5, 0.0, 0.37], ["Ga", 0.6667, 0.3333, 0.37], ["Ga", 0.8333, 0.6667, 0.37], ["Ga", 0.8333, 0.1667, 0.37], ["N", 0.1667, 0.6667, 0.3566], ["N", 0.3333, 1.0, 0.3566], ["N", 0.1667, 0.1667, 0.3566], ["N", 0.3333, 0.5, 0.3566], ["N", 0.5, 0.8333, 0.3566], ["N", 0.5, 0.3333, 0.3566], ["N", 0.6667, 0.6667, 0.3566], ["N", 0.8333, 1.0, 0.3566], ["N", 0.6667, 0.1667, 0.3566], ["N", 0.8333, 0.5, 0.3566], ["N", 0.0, 0.8333, 0.3566], ["N", 1.0, 0.3333, 0.3566], ["H", 0.3333, 1.0, 0.3352], ["H", 0.1667, 0.1667, 0.3352], ["H", 0.3333, 0.5, 0.3352], ["H", 0.5, 0.8333, 0.3352], ["H", 0.6667, 0.6667, 0.3352], ["H", 0.6667, 0.1667, 0.3352], ["H", 0.8333, 0.5, 0.3352], ["H", 0.0, 0.8333, 0.3352], ["H", 1.0, 0.3333, 0.3352], ["Ga", 0.0001, 0.4985, 0.0002], ["Ga", 0.1601, 0.8309, 1.0], ["Ga", 0.005, 0.003, 0.9992], ["Ga", 0.165, 0.3302, 0.0041], ["Ga", 0.3309, 0.6642, 0.9983], ["Ga", 0.3335, 0.1672, 0.0015], ["Ga", 0.5035, 0.4963, 0.9996], ["Ga", 0.666, 0.8316, 0.0058], ["Ga", 0.5036, 0.0004, 0.9997], ["Ga", 0.667, 0.3323, 0.9998], ["Ga", 0.8345, 0.674, 0.0], ["Ga", 0.8314, 0.1677, 0.0023], ["N", 0.1671, 0.6669, 0.0125], ["N", 0.3336, 0.9973, 0.0115], ["N", 0.1681, 0.1637, 0.0158], ["N", 0.3378, 0.5013, 0.0121], ["N", 0.498, 0.8311, 0.0128], ["N", 0.502, 0.3324, 0.0136], ["N", 0.6632, 0.6642, 0.0143], ["N", 0.8342, 0.0003, 0.0121], ["N", 0.6662, 0.1668, 0.0144], ["N", 0.8326, 0.503, 0.0116], ["N", 0.9996, 0.8358, 0.0146], ["N", 0.9962, 0.3321, 0.0156], ["Ga", 0.1666, 0.6667, 0.054], ["Ga", 0.3329, 0.9994, 0.0539], ["Ga", 0.1667, 0.1655, 0.0556], ["Ga", 0.3348, 0.501, 0.0542], ["Ga", 0.4982, 0.8329, 0.0548], ["Ga", 0.5004, 0.3332, 0.0547], ["Ga", 0.6664, 0.6649, 0.0554], ["Ga", 0.8356, 0.0014, 0.055], ["Ga", 0.6665, 0.1671, 0.055], ["Ga", 0.8334, 0.5004, 0.0538], ["Ga", 0.0002, 0.8339, 0.0548], ["Ga", 0.9994, 0.3337, 0.0556], ["N", 0.0, 0.5, 0.0678], ["N", 0.1667, 0.8333, 0.0678], ["N", 0.0, 0.0, 0.0678], ["N", 0.1667, 0.3333, 0.0678], ["N", 0.3333, 0.6667, 0.0678], ["N", 0.3333, 0.1667, 0.0678], ["N", 0.5, 0.5, 0.0678], ["N", 0.6667, 0.8333, 0.0678], ["N", 0.5, 0.0, 0.0678], ["N", 0.6667, 0.3333, 0.0678], ["N", 0.8333, 0.6667, 0.0678], ["N", 0.8333, 0.1667, 0.0678], ["Ga", 0.0, 0.5, 0.1088], ["Ga", 0.1667, 0.8333, 0.1088], ["Ga", 0.0, 0.0, 0.1088], ["Ga", 0.1667, 0.3333, 0.1088], ["Ga", 0.3333, 0.6667, 0.1088], ["Ga", 0.3333, 0.1667, 0.1088], ["Ga", 0.5, 0.5, 0.1088], ["Ga", 0.6667, 0.8333, 0.1088], ["Ga", 0.5, 0.0, 0.1088], ["Ga", 0.6667, 0.3333, 0.1088], ["Ga", 0.8333, 0.6667, 0.1088], ["Ga", 0.8333, 0.1667, 0.1088], ["N", 0.1667, 0.6667, 0.1222], ["N", 0.3333, 1.0, 0.1222], ["N", 0.1667, 0.1667, 0.1222], ["N", 0.3333, 0.5, 0.1222], ["N", 0.5, 0.8333, 0.1222], ["N", 0.5, 0.3333, 0.1222], ["N", 0.6667, 0.6667, 0.1222], ["N", 0.8333, 1.0, 0.1222], ["N", 0.6667, 0.1667, 0.1222], ["N", 0.8333, 0.5, 0.1222], ["N", 0.0, 0.8333, 0.1222], ["N", 1.0, 0.3333, 0.1222], ["Ga", 0.1667, 0.6667, 0.1631], ["Ga", 0.3333, 1.0, 0.1631], ["Ga", 0.1667, 0.1667, 0.1631], ["Ga", 0.3333, 0.5, 0.1631], ["Ga", 0.5, 0.8333, 0.1631], ["Ga", 0.5, 0.3333, 0.1631], ["Ga", 0.6667, 0.6667, 0.1631], ["Ga", 0.8333, 1.0, 0.1631], ["Ga", 0.6667, 0.1667, 0.1631], ["Ga", 0.8333, 0.5, 0.1631], ["Ga", 0.0, 0.8333, 0.1631], ["Ga", 1.0, 0.3333, 0.1631], ["N", 0.0, 0.5, 0.1765], ["N", 0.1667, 0.8333, 0.1765], ["N", 0.0, 0.0, 0.1765], ["N", 0.1667, 0.3333, 0.1765], ["N", 0.3333, 0.6667, 0.1765], ["N", 0.3333, 0.1667, 0.1765], ["N", 0.5, 0.5, 0.1765], ["N", 0.6667, 0.8333, 0.1765], ["N", 0.5, 0.0, 0.1765], ["N", 0.6667, 0.3333, 0.1765], ["N", 0.8333, 0.6667, 0.1765], ["N", 0.8333, 0.1667, 0.1765], ["Ga", 0.0, 0.5, 0.2175], ["Ga", 0.1667, 0.8333, 0.2175], ["Ga", 0.0, 0.0, 0.2175], ["Ga", 0.1667, 0.3333, 0.2175], ["Ga", 0.3333, 0.6667, 0.2175], ["Ga", 0.3333, 0.1667, 0.2175], ["Ga", 0.5, 0.5, 0.2175], ["Ga", 0.6667, 0.8333, 0.2175], ["Ga", 0.5, 0.0, 0.2175], ["Ga", 0.6667, 0.3333, 0.2175], ["Ga", 0.8333, 0.6667, 0.2175], ["Ga", 0.8333, 0.1667, 0.2175], ["N", 0.1667, 0.6667, 0.2309], ["N", 0.3333, 1.0, 0.2309], ["N", 0.1667, 0.1667, 0.2309], ["N", 0.3333, 0.5, 0.2309], ["N", 0.5, 0.8333, 0.2309], ["N", 0.5, 0.3333, 0.2309], ["N", 0.6667, 0.6667, 0.2309], ["N", 0.8333, 1.0, 0.2309], ["N", 0.6667, 0.1667, 0.2309], ["N", 0.8333, 0.5, 0.2309], ["N", 0.0, 0.8333, 0.2309], ["N", 1.0, 0.3333, 0.2309], ["H", 0.3333, 1.0, 0.2523], ["H", 0.1667, 0.1667, 0.2523], ["H", 0.3333, 0.5, 0.2523], ["H", 0.5, 0.8333, 0.2523], ["H", 0.6667, 0.6667, 0.2523], ["H", 0.6667, 0.1667, 0.2523], ["H", 0.8333, 0.5, 0.2523], ["H", 0.0, 0.8333, 0.2523], ["H", 1.0, 0.3333, 0.2523], ["O", 0.3576, 0.8799, 0.8218], ["O", 0.5466, 0.1487, 0.8067], ["O", 0.4878, 0.4758, 0.6224], ["Si", 0.6683, 0.5662, 0.7517], ["Si", 0.6471, 0.1631, 0.7142], ["O", 0.5656, 0.501, 0.961], ["O", 0.4562, 0.6288, 0.8014], ["O", 0.0041, 0.3778, 0.7824], ["N", 0.9916, 0.8248, 0.9127], ["N", 0.0379, 0.3105, 0.9197], ["Si", 0.9896, 0.8474, 0.9475], ["Si", 0.6811, 0.4535, 0.6946], ["O", 0.265, 0.7729, 0.7462], ["O", 0.6076, 0.4763, 0.7219], ["Si", 0.7014, 0.8455, 0.7448], ["Si", 0.4185, 0.9184, 0.7502], ["Si", 0.1292, 0.4364, 0.8491], ["N", 0.6115, 0.8188, 0.7154], ["Si", 0.9531, 0.8185, 0.7397], ["N", 0.5048, 0.8486, 0.7694], ["O", 0.1116, 0.8125, 0.9615], ["O", 0.248, 0.5699, 0.6738], ["O", 0.006, 0.9136, 0.8363], ["O", 0.1273, 0.2702, 0.638], ["Si", 0.8446, 0.8062, 0.8312], ["Si", 0.3982, 0.5603, 0.8307], ["Si", 0.8507, 0.7203, 0.8939], ["N", 0.9478, 0.0773, 0.8761], ["O", 0.9891, 0.5709, 0.7577], ["O", 0.9302, 0.1059, 0.7843], ["Si", 0.004, 0.0938, 0.7513], ["Si", 0.9667, 0.5001, 0.7891], ["Si", 0.385, 0.0269, 0.8067], ["O", 0.8465, 0.5535, 0.6873], ["Si", 0.3055, 0.0327, 0.6386], ["Si", 0.0196, 0.6038, 0.8722], ["O", 0.3311, 0.6797, 0.9596], ["Si", 0.6876, 0.1504, 0.8822], ["O", 0.1003, 0.6903, 0.6662], ["O", 0.0712, 0.2998, 0.827], ["O", 0.0437, 0.0826, 0.678], ["La", 0.4003, 0.5611, 0.7035], ["O", 0.0763, 0.5978, 0.9025], ["O", 0.5592, 0.9747, 0.6204], ["Si", 0.8894, 0.2199, 0.7057], ["O", 0.6054, 0.484, 0.6685], ["O", 0.5954, 0.4076, 0.8314], ["Si", 0.634, 0.5017, 0.635], ["N", 0.3109, 0.7262, 0.6272], ["O", 0.5465, 0.0138, 0.962], ["O", 0.6717, 0.9944, 0.875], ["N", 0.8809, 0.9231, 0.7445], ["O", 0.2309, 0.2372, 0.9191], ["O", 0.3549, 0.9958, 0.7721], ["O", 0.4356, 0.3186, 0.877], ["Si", 0.1962, 0.0217, 0.7758], ["O", 0.3488, 0.5083, 0.9217], ["O", 0.6331, 0.2845, 0.6929], ["N", 0.5048, 0.0411, 0.727], ["Si", 0.0077, 0.3184, 0.6441], ["Si", 0.7118, 0.5024, 0.8075], ["O", 0.8241, 0.1907, 0.9593], ["Si", 0.4834, 0.4201, 0.8506], ["N", 0.6603, 0.9338, 0.7708], ["Si", 0.9458, 0.9147, 0.6789], ["O", 0.6321, 0.4569, 0.7768], ["O", 0.5356, 0.8421, 0.6654], ["N", 0.0395, 0.0124, 0.9591], ["Si", 0.4419, 0.8652, 0.6428], ["O", 0.7069, 0.6123, 0.9134], ["Si", 0.6686, 0.9159, 0.6876], ["N", 0.2569, 0.0649, 0.8097], ["O", 0.3236, 0.1989, 0.9628], ["N", 0.7884, 0.1604, 0.8139], ["O", 0.2707, 0.1353, 0.6557], ["O", 0.3888, 0.9699, 0.6571], ["O", 0.3448, 0.3876, 0.8305], ["O", 0.0052, 0.4754, 0.8523], ["Si", 0.7901, 0.9564, 0.8644], ["N", 0.162, 0.1288, 0.7582], ["O", 0.6747, 0.3815, 0.6246], ["Si", 0.2256, 0.7233, 0.8286], ["Si", 0.9972, 0.3182, 0.9528], ["Si", 0.2088, 0.3733, 0.9103], ["La", 0.1647, 0.1262, 0.8497], ["Si", 0.9556, 0.2472, 0.8023], ["N", 0.6197, 0.165, 0.913], ["N", 0.157, 0.3532, 0.8758], ["O", 0.5179, 0.5845, 0.8542], ["N", 0.084, 0.8525, 0.7633], ["O", 0.958, 0.8124, 0.6555], ["N", 0.8292, 0.7346, 0.9629], ["Si", 0.4218, 0.6747, 0.9329], ["Si", 0.6592, 0.1591, 0.9471], ["O", 0.5837, 0.7275, 0.943], ["N", 0.2675, 0.5921, 0.8388], ["N", 0.1177, 0.6586, 0.8001], ["N", 0.9922, 0.8306, 0.7045], ["O", 0.4069, 0.7656, 0.9091], ["Si", 0.9769, 0.7113, 0.6788], ["Si", 0.1699, 0.1759, 0.9519], ["O", 0.8611, 0.2046, 0.6276], ["O", 0.8782, 0.616, 0.8735], ["N", 0.8068, 0.4146, 0.8076], ["O", 0.975, 0.3109, 0.6778], ["Si", 0.6969, 0.2428, 0.822], ["La", 0.2293, 0.7983, 0.9203], ["Si", 0.126, 0.7232, 0.766], ["O", 0.1776, 0.9189, 0.6207], ["O", 0.1485, 0.7427, 0.8564], ["Si", 0.4597, 0.6683, 0.7688], ["O", 0.8068, 0.2772, 0.7258], ["N", 0.7655, 0.9106, 0.8285], ["O", 0.9815, 0.1872, 0.7273], ["La", 0.6488, 0.1871, 0.6478], ["O", 0.2781, 0.3349, 0.6871], ["O", 0.6461, 0.2895, 0.9612], ["Si", 0.1774, 0.6147, 0.6503], ["Si", 0.6766, 0.6495, 0.9456], ["Si", 0.1883, 0.2137, 0.6665], ["O", 0.6453, 0.2118, 0.855], ["O", 0.8543, 0.2596, 0.8821], ["Si", 0.7551, 0.0012, 0.8009], ["O", 0.0061, 0.4613, 0.9629], ["O", 0.432, 0.1426, 0.6179], ["O", 0.7642, 0.6437, 0.6236], ["O", 0.8301, 0.659, 0.7438], ["N", 0.1218, 0.2871, 0.9668], ["La", 0.5036, 0.3187, 0.9236], ["O", 0.794, 0.8987, 0.6736], ["N", 0.7282, 0.0946, 0.6904], ["N", 0.0561, 0.4776, 0.6294], ["Si", 0.9794, 0.2309, 0.8883], ["N", 0.6127, 0.6784, 0.7579], ["O", 0.79, 0.7972, 0.8706], ["O", 0.3365, 0.5653, 0.7488], ["N", 0.7934, 0.6697, 0.8124]]}, "structure_after_r2scan": {"lattice_angstrom": [[9.567, 5.524, 0.0], [-9.567, 5.524, 0.0], [0.0, 0.0, 47.759]], "sites_fractional": [["Ga", 0.0076, 0.4984, 0.5917], ["Ga", 0.1654, 0.839, 0.5869], ["Ga", 0.9992, 0.9963, 0.5955], ["Ga", 0.1683, 0.3298, 0.5845], ["Ga", 0.3261, 0.6728, 0.5905], ["Ga", 0.3475, 0.1677, 0.5857], ["Ga", 0.4949, 0.5004, 0.5849], ["Ga", 0.6654, 0.8334, 0.581], ["Ga", 0.5014, 0.9991, 0.584], ["Ga", 0.6697, 0.3433, 0.5857], ["Ga", 0.831, 0.6675, 0.5882], ["Ga", 0.8368, 0.1683, 0.5884], ["N", 0.1614, 0.6675, 0.575], ["N", 0.3359, 0.9969, 0.5716], ["N", 0.1758, 0.1668, 0.5758], ["N", 0.3278, 0.5052, 0.5753], ["N", 0.4944, 0.8265, 0.5728], ["N", 0.504, 0.338, 0.5719], ["N", 0.6638, 0.6663, 0.5725], ["N", 0.8309, 0.0028, 0.5746], ["N", 0.6707, 0.1731, 0.5752], ["N", 0.843, 0.5035, 0.5753], ["N", 0.9951, 0.8322, 0.5747], ["N", 0.0021, 0.332, 0.5745], ["Ga", 0.1651, 0.6667, 0.5341], ["Ga", 0.3326, 0.9989, 0.5319], ["Ga", 0.1671, 0.165, 0.5339], ["Ga", 0.3325, 0.5017, 0.5333], ["Ga", 0.4978, 0.8314, 0.5321], ["Ga", 0.5002, 0.3332, 0.532], ["Ga", 0.6672, 0.666, 0.532], ["Ga", 0.8355, 0.0021, 0.5333], ["Ga", 0.6681, 0.1682, 0.5333], ["Ga", 0.8366, 0.5019, 0.534], ["Ga", 0.9989, 0.8336, 0.5341], ["Ga", 0.9998, 0.334, 0.5332], ["N", 0.0, 0.5, 0.5197], ["N", 0.1667, 0.8333, 0.5197], ["N", 0.0, 0.0, 0.5197], ["N", 0.1667, 0.3333, 0.5197], ["N", 0.3333, 0.6667, 0.5197], ["N", 0.3333, 0.1667, 0.5197], ["N", 0.5, 0.5, 0.5197], ["N", 0.6667, 0.8333, 0.5197], ["N", 0.5, 0.0, 0.5197], ["N", 0.6667, 0.3333, 0.5197], ["N", 0.8333, 0.6667, 0.5197], ["N", 0.8333, 0.1667, 0.5197], ["Ga", 0.0, 0.5, 0.4787], ["Ga", 0.1667, 0.8333, 0.4787], ["Ga", 0.0, 0.0, 0.4787], ["Ga", 0.1667, 0.3333, 0.4787], ["Ga", 0.3333, 0.6667, 0.4787], ["Ga", 0.3333, 0.1667, 0.4787], ["Ga", 0.5, 0.5, 0.4787], ["Ga", 0.6667, 0.8333, 0.4787], ["Ga", 0.5, 0.0, 0.4787], ["Ga", 0.6667, 0.3333, 0.4787], ["Ga", 0.8333, 0.6667, 0.4787], ["Ga", 0.8333, 0.1667, 0.4787], ["N", 0.1667, 0.6667, 0.4653], ["N", 0.3333, 1.0, 0.4653], ["N", 0.1667, 0.1667, 0.4653], ["N", 0.3333, 0.5, 0.4653], ["N", 0.5, 0.8333, 0.4653], ["N", 0.5, 0.3333, 0.4653], ["N", 0.6667, 0.6667, 0.4653], ["N", 0.8333, 1.0, 0.4653], ["N", 0.6667, 0.1667, 0.4653], ["N", 0.8333, 0.5, 0.4653], ["N", 0.0, 0.8333, 0.4653], ["N", 1.0, 0.3333, 0.4653], ["Ga", 0.1667, 0.6667, 0.4243], ["Ga", 0.3333, 1.0, 0.4243], ["Ga", 0.1667, 0.1667, 0.4243], ["Ga", 0.3333, 0.5, 0.4243], ["Ga", 0.5, 0.8333, 0.4243], ["Ga", 0.5, 0.3333, 0.4243], ["Ga", 0.6667, 0.6667, 0.4243], ["Ga", 0.8333, 1.0, 0.4243], ["Ga", 0.6667, 0.1667, 0.4243], ["Ga", 0.8333, 0.5, 0.4243], ["Ga", 0.0, 0.8333, 0.4243], ["Ga", 1.0, 0.3333, 0.4243], ["N", 0.0, 0.5, 0.4109], ["N", 0.1667, 0.8333, 0.4109], ["N", 0.0, 0.0, 0.4109], ["N", 0.1667, 0.3333, 0.4109], ["N", 0.3333, 0.6667, 0.4109], ["N", 0.3333, 0.1667, 0.4109], ["N", 0.5, 0.5, 0.4109], ["N", 0.6667, 0.8333, 0.4109], ["N", 0.5, 0.0, 0.4109], ["N", 0.6667, 0.3333, 0.4109], ["N", 0.8333, 0.6667, 0.4109], ["N", 0.8333, 0.1667, 0.4109], ["Ga", 0.0, 0.5, 0.37], ["Ga", 0.1667, 0.8333, 0.37], ["Ga", 0.0, 0.0, 0.37], ["Ga", 0.1667, 0.3333, 0.37], ["Ga", 0.3333, 0.6667, 0.37], ["Ga", 0.3333, 0.1667, 0.37], ["Ga", 0.5, 0.5, 0.37], ["Ga", 0.6667, 0.8333, 0.37], ["Ga", 0.5, 0.0, 0.37], ["Ga", 0.6667, 0.3333, 0.37], ["Ga", 0.8333, 0.6667, 0.37], ["Ga", 0.8333, 0.1667, 0.37], ["N", 0.1667, 0.6667, 0.3566], ["N", 0.3333, 1.0, 0.3566], ["N", 0.1667, 0.1667, 0.3566], ["N", 0.3333, 0.5, 0.3566], ["N", 0.5, 0.8333, 0.3566], ["N", 0.5, 0.3333, 0.3566], ["N", 0.6667, 0.6667, 0.3566], ["N", 0.8333, 1.0, 0.3566], ["N", 0.6667, 0.1667, 0.3566], ["N", 0.8333, 0.5, 0.3566], ["N", 0.0, 0.8333, 0.3566], ["N", 1.0, 0.3333, 0.3566], ["H", 0.3333, 1.0, 0.3352], ["H", 0.1667, 0.1667, 0.3352], ["H", 0.3333, 0.5, 0.3352], ["H", 0.5, 0.8333, 0.3352], ["H", 0.6667, 0.6667, 0.3352], ["H", 0.6667, 0.1667, 0.3352], ["H", 0.8333, 0.5, 0.3352], ["H", 0.0, 0.8333, 0.3352], ["H", 1.0, 0.3333, 0.3352], ["Ga", 0.0003, 0.4985, 0.9999], ["Ga", 0.1596, 0.8301, 0.9996], ["Ga", 0.0056, 0.0028, 0.9989], ["Ga", 0.1648, 0.3297, 0.0039], ["Ga", 0.3314, 0.6637, 0.9983], ["Ga", 0.3334, 0.1673, 0.0011], ["Ga", 0.5032, 0.4957, 0.9998], ["Ga", 0.6667, 0.8311, 0.0043], ["Ga", 0.504, 0.0, 0.9997], ["Ga", 0.6661, 0.3315, 0.9997], ["Ga", 0.8336, 0.6739, 0.0], ["Ga", 0.8313, 0.1678, 0.0018], ["N", 0.1673, 0.6666, 0.0126], ["N", 0.3334, 0.997, 0.0114], ["N", 0.1682, 0.1632, 0.0158], ["N", 0.3375, 0.5005, 0.0125], ["N", 0.4987, 0.8307, 0.0129], ["N", 0.5016, 0.3315, 0.0138], ["N", 0.6629, 0.664, 0.0146], ["N", 0.8346, 0.0007, 0.012], ["N", 0.6668, 0.167, 0.0145], ["N", 0.8325, 0.5027, 0.0116], ["N", 0.9997, 0.8357, 0.0146], ["N", 0.996, 0.332, 0.0155], ["Ga", 0.1667, 0.6668, 0.0539], ["Ga", 0.3329, 0.9993, 0.0537], ["Ga", 0.1667, 0.1654, 0.0554], ["Ga", 0.3348, 0.5009, 0.0541], ["Ga", 0.4986, 0.8328, 0.0545], ["Ga", 0.5002, 0.3331, 0.0546], ["Ga", 0.6662, 0.6653, 0.0553], ["Ga", 0.8352, 0.0012, 0.0546], ["Ga", 0.6666, 0.1671, 0.0549], ["Ga", 0.8333, 0.5004, 0.0536], ["Ga", 0.0002, 0.834, 0.0546], ["Ga", 0.9992, 0.3335, 0.0555], ["N", 0.0, 0.5, 0.0678], ["N", 0.1667, 0.8333, 0.0678], ["N", 0.0, 0.0, 0.0678], ["N", 0.1667, 0.3333, 0.0678], ["N", 0.3333, 0.6667, 0.0678], ["N", 0.3333, 0.1667, 0.0678], ["N", 0.5, 0.5, 0.0678], ["N", 0.6667, 0.8333, 0.0678], ["N", 0.5, 0.0, 0.0678], ["N", 0.6667, 0.3333, 0.0678], ["N", 0.8333, 0.6667, 0.0678], ["N", 0.8333, 0.1667, 0.0678], ["Ga", 0.0, 0.5, 0.1088], ["Ga", 0.1667, 0.8333, 0.1088], ["Ga", 0.0, 0.0, 0.1088], ["Ga", 0.1667, 0.3333, 0.1088], ["Ga", 0.3333, 0.6667, 0.1088], ["Ga", 0.3333, 0.1667, 0.1088], ["Ga", 0.5, 0.5, 0.1088], ["Ga", 0.6667, 0.8333, 0.1088], ["Ga", 0.5, 0.0, 0.1088], ["Ga", 0.6667, 0.3333, 0.1088], ["Ga", 0.8333, 0.6667, 0.1088], ["Ga", 0.8333, 0.1667, 0.1088], ["N", 0.1667, 0.6667, 0.1222], ["N", 0.3333, 1.0, 0.1222], ["N", 0.1667, 0.1667, 0.1222], ["N", 0.3333, 0.5, 0.1222], ["N", 0.5, 0.8333, 0.1222], ["N", 0.5, 0.3333, 0.1222], ["N", 0.6667, 0.6667, 0.1222], ["N", 0.8333, 1.0, 0.1222], ["N", 0.6667, 0.1667, 0.1222], ["N", 0.8333, 0.5, 0.1222], ["N", 0.0, 0.8333, 0.1222], ["N", 1.0, 0.3333, 0.1222], ["Ga", 0.1667, 0.6667, 0.1631], ["Ga", 0.3333, 1.0, 0.1631], ["Ga", 0.1667, 0.1667, 0.1631], ["Ga", 0.3333, 0.5, 0.1631], ["Ga", 0.5, 0.8333, 0.1631], ["Ga", 0.5, 0.3333, 0.1631], ["Ga", 0.6667, 0.6667, 0.1631], ["Ga", 0.8333, 1.0, 0.1631], ["Ga", 0.6667, 0.1667, 0.1631], ["Ga", 0.8333, 0.5, 0.1631], ["Ga", 0.0, 0.8333, 0.1631], ["Ga", 1.0, 0.3333, 0.1631], ["N", 0.0, 0.5, 0.1765], ["N", 0.1667, 0.8333, 0.1765], ["N", 0.0, 0.0, 0.1765], ["N", 0.1667, 0.3333, 0.1765], ["N", 0.3333, 0.6667, 0.1765], ["N", 0.3333, 0.1667, 0.1765], ["N", 0.5, 0.5, 0.1765], ["N", 0.6667, 0.8333, 0.1765], ["N", 0.5, 0.0, 0.1765], ["N", 0.6667, 0.3333, 0.1765], ["N", 0.8333, 0.6667, 0.1765], ["N", 0.8333, 0.1667, 0.1765], ["Ga", 0.0, 0.5, 0.2175], ["Ga", 0.1667, 0.8333, 0.2175], ["Ga", 0.0, 0.0, 0.2175], ["Ga", 0.1667, 0.3333, 0.2175], ["Ga", 0.3333, 0.6667, 0.2175], ["Ga", 0.3333, 0.1667, 0.2175], ["Ga", 0.5, 0.5, 0.2175], ["Ga", 0.6667, 0.8333, 0.2175], ["Ga", 0.5, 0.0, 0.2175], ["Ga", 0.6667, 0.3333, 0.2175], ["Ga", 0.8333, 0.6667, 0.2175], ["Ga", 0.8333, 0.1667, 0.2175], ["N", 0.1667, 0.6667, 0.2309], ["N", 0.3333, 1.0, 0.2309], ["N", 0.1667, 0.1667, 0.2309], ["N", 0.3333, 0.5, 0.2309], ["N", 0.5, 0.8333, 0.2309], ["N", 0.5, 0.3333, 0.2309], ["N", 0.6667, 0.6667, 0.2309], ["N", 0.8333, 1.0, 0.2309], ["N", 0.6667, 0.1667, 0.2309], ["N", 0.8333, 0.5, 0.2309], ["N", 0.0, 0.8333, 0.2309], ["N", 1.0, 0.3333, 0.2309], ["H", 0.3333, 1.0, 0.2523], ["H", 0.1667, 0.1667, 0.2523], ["H", 0.3333, 0.5, 0.2523], ["H", 0.5, 0.8333, 0.2523], ["H", 0.6667, 0.6667, 0.2523], ["H", 0.6667, 0.1667, 0.2523], ["H", 0.8333, 0.5, 0.2523], ["H", 0.0, 0.8333, 0.2523], ["H", 1.0, 0.3333, 0.2523], ["O", 0.3452, 0.8781, 0.8235], ["O", 0.5346, 0.1446, 0.8079], ["O", 0.4874, 0.4756, 0.6224], ["Si", 0.6532, 0.56, 0.7522], ["Si", 0.6352, 0.1581, 0.7152], ["O", 0.5637, 0.4997, 0.962], ["O", 0.4756, 0.653, 0.806], ["O", 0.9932, 0.3738, 0.7828], ["N", 0.9854, 0.8142, 0.9133], ["N", 0.0367, 0.3061, 0.9198], ["Si", 0.9861, 0.8448, 0.9475], ["Si", 0.6721, 0.4483, 0.6951], ["O", 0.2543, 0.7693, 0.7467], ["O", 0.598, 0.4729, 0.7221], ["Si", 0.6853, 0.8394, 0.7451], ["Si", 0.4081, 0.9141, 0.7509], ["Si", 0.1215, 0.4342, 0.8483], ["N", 0.5908, 0.8135, 0.7164], ["Si", 0.9396, 0.8111, 0.7408], ["N", 0.493, 0.8465, 0.7714], ["O", 0.1071, 0.8086, 0.9617], ["O", 0.2421, 0.5677, 0.6761], ["O", 0.9982, 0.9022, 0.8391], ["O", 0.1191, 0.266, 0.6436], ["Si", 0.8487, 0.8101, 0.8262], ["Si", 0.3972, 0.5683, 0.8329], ["Si", 0.8406, 0.7181, 0.8942], ["N", 0.9458, 0.0789, 0.8757], ["O", 0.9805, 0.5673, 0.7578], ["O", 0.9198, 0.1007, 0.785], ["Si", 0.9919, 0.0876, 0.7514], ["Si", 0.9563, 0.4966, 0.7892], ["Si", 0.3732, 0.0231, 0.8074], ["O", 0.8386, 0.5474, 0.6888], ["Si", 0.2966, 0.0304, 0.6403], ["Si", 0.9995, 0.5922, 0.871], ["O", 0.3293, 0.6724, 0.9599], ["Si", 0.6838, 0.1483, 0.8822], ["O", 0.0926, 0.6837, 0.6676], ["O", 0.0636, 0.2962, 0.8267], ["O", 0.031, 0.075, 0.6824], ["La", 0.3715, 0.5451, 0.7098], ["O", 0.0463, 0.5744, 0.9017], ["O", 0.5479, 0.9747, 0.6204], ["Si", 0.877, 0.217, 0.707], ["O", 0.6002, 0.4776, 0.6684], ["O", 0.5935, 0.4152, 0.833], ["Si", 0.6318, 0.4978, 0.6351], ["N", 0.306, 0.721, 0.6284], ["O", 0.5509, 0.0137, 0.9626], ["O", 0.6696, 0.994, 0.8752], ["N", 0.8665, 0.9164, 0.7452], ["O", 0.2289, 0.2343, 0.9189], ["O", 0.3414, 0.9896, 0.7731], ["O", 0.4242, 0.313, 0.8768], ["Si", 0.1868, 0.0174, 0.7758], ["O", 0.3466, 0.5038, 0.9217], ["O", 0.6233, 0.279, 0.6938], ["N", 0.4923, 0.0396, 0.7286], ["Si", 0.0007, 0.3148, 0.6457], ["Si", 0.701, 0.4977, 0.807], ["O", 0.8242, 0.1924, 0.9596], ["Si", 0.4763, 0.4214, 0.8514], ["N", 0.6487, 0.9286, 0.7719], ["Si", 0.9359, 0.9071, 0.6808], ["O", 0.6129, 0.4491, 0.7774], ["O", 0.5344, 0.8471, 0.6648], ["N", 0.0402, 0.0112, 0.9592], ["Si", 0.4342, 0.8645, 0.6432], ["O", 0.7022, 0.6004, 0.9148], ["Si", 0.6574, 0.9097, 0.6886], ["N", 0.246, 0.0628, 0.81], ["O", 0.3231, 0.1997, 0.9629], ["N", 0.779, 0.1561, 0.8146], ["O", 0.2524, 0.1214, 0.6589], ["O", 0.3839, 0.9693, 0.6583], ["O", 0.3436, 0.3953, 0.8302], ["O", 0.9931, 0.4682, 0.8508], ["Si", 0.7873, 0.9504, 0.8657], ["N", 0.15, 0.1236, 0.7586], ["O", 0.671, 0.3757, 0.625], ["Si", 0.2138, 0.7198, 0.8291], ["Si", 0.9977, 0.3183, 0.9525], ["Si", 0.2067, 0.3699, 0.9096], ["La", 0.1577, 0.1315, 0.8483], ["Si", 0.9453, 0.2433, 0.8024], ["N", 0.6161, 0.1653, 0.9132], ["N", 0.1514, 0.354, 0.8755], ["O", 0.5066, 0.5817, 0.8581], ["N", 0.0712, 0.8474, 0.7646], ["O", 0.9505, 0.8074, 0.6572], ["N", 0.825, 0.7366, 0.9635], ["Si", 0.4181, 0.6703, 0.9326], ["Si", 0.6578, 0.1586, 0.9469], ["O", 0.5805, 0.7246, 0.9426], ["N", 0.2595, 0.5918, 0.8391], ["N", 0.106, 0.6548, 0.8008], ["N", 0.9808, 0.8207, 0.7062], ["O", 0.3968, 0.7585, 0.9092], ["Si", 0.9692, 0.7048, 0.6801], ["Si", 0.1694, 0.1754, 0.9516], ["O", 0.856, 0.2034, 0.6281], ["O", 0.8637, 0.6141, 0.8725], ["N", 0.7947, 0.4094, 0.8073], ["O", 0.9584, 0.3102, 0.6792], ["Si", 0.6877, 0.2392, 0.8221], ["La", 0.2044, 0.7719, 0.9189], ["Si", 0.1158, 0.7196, 0.7665], ["O", 0.1763, 0.9091, 0.6222], ["O", 0.1355, 0.7335, 0.8577], ["Si", 0.4514, 0.6683, 0.7728], ["O", 0.7931, 0.2711, 0.7277], ["N", 0.7657, 0.9083, 0.8291], ["O", 0.9703, 0.1863, 0.7287], ["La", 0.6431, 0.1818, 0.6484], ["O", 0.2678, 0.3238, 0.6916], ["O", 0.6443, 0.2881, 0.9615], ["Si", 0.173, 0.6105, 0.6516], ["Si", 0.6728, 0.6463, 0.9459], ["Si", 0.176, 0.205, 0.6703], ["O", 0.6398, 0.2108, 0.8555], ["O", 0.8496, 0.2601, 0.8832], ["Si", 0.7468, 0.9972, 0.8015], ["O", 0.0077, 0.4618, 0.9628], ["O", 0.4196, 0.1468, 0.62], ["O", 0.7644, 0.638, 0.624], ["O", 0.8166, 0.653, 0.7463], ["N", 0.1205, 0.2854, 0.9669], ["La", 0.5062, 0.3206, 0.9226], ["O", 0.7826, 0.8882, 0.6762], ["N", 0.7175, 0.0891, 0.6922], ["N", 0.0537, 0.4739, 0.6304], ["Si", 0.9751, 0.2306, 0.8881], ["N", 0.5947, 0.6706, 0.758], ["O", 0.7713, 0.8006, 0.8778], ["O", 0.3157, 0.5564, 0.757], ["N", 0.7899, 0.667, 0.81]]}, "definitions": "The barrier for holes is the channel's valence edge less the insulator's, and that for electrons is the insulator's conduction edge less the channel's. By our own rule, the glass's valence edge passes over one filled level for every 20 anions, which in oxides usually puts it 0.2 to 0.7 eV under the highest, and with nitrogen can put it further. Its conduction edge passes over up to as many empty levels that are spread over fewer than ten atoms.", "run_times": ["r²SCAN and HSE06 on the channel's crystal (4 atoms): 11 s on 16 vCPUs (Intel Xeon).", "melt, quench and vibrations of the glass with PET-MAD, 6 runs (116 atoms): 2,713 to 3,152 s each on 4 vCPUs (AMD EPYC).", "r²SCAN relaxation of the glass in the DFT code, 6 runs (116 atoms): 167 to 418 s each on 16 vCPUs (AMD EPYC, Intel Xeon).", "levels of the glass in the DFT code, once with HSE06 and twice with dielectric-dependent PBE0, 6 runs (116 atoms): 195 to 285 s each on 16 vCPUs (AMD EPYC).", "melt and quench of the insulator on the channel with PET-MAD, 10 runs (305 atoms): 1,014 to 4,996 s each on 16 vCPUs (AMD EPYC, Intel Xeon).", "r²SCAN relaxation of the stack in the DFT code, 10 runs (395 atoms): 495 to 1,679 s each on 16 vCPUs (AMD EPYC, Intel Xeon)."]}